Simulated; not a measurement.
{"formula": "WMo3Se8", "space_group": "P-6m2", "property": "surface energy and band edges", "of": {"face": "(0 0 0 1)", "terminations": ["Se, with Mo at 1.66 Å, Se at 3.32 Å, Se at 6.55 Å, Mo at 8.21 Å, Se at 9.86 Å, Se at 13.10 Å and W at 14.77 Å beneath it as cut", "Se, with Mo at 1.66 Å, Se at 3.32 Å, Se at 6.55 Å and W at 8.22 Å beneath it as cut"]}, "method": {"name": "r²SCAN+rVV10 on a slab, with HSE06 for the band edges that are marked so", "program": "dft", "known_error": "In our tests on ten faces, ionisation energies were on average 0.4 eV off in HSE06 and 0.8 in r²SCAN, and up to 1.1 and 1.7 too low (MgO), and seven faces' affinities 0.3 and 0.4 eV off on average, and up to 0.9 and 1.2; the surface energy is untested."}, "notes": ["Layers, chains or molecules can stay where they began, with forces under the limit, so the outer atoms' moves are unsure.", "The cut breaks no bond between nearest neighbours.", "The slab's two sides differ, so its energy and stress are their means, and any pair of numbers is in the order of the terminations.", "The slab is bare and stoichiometric. A learned potential (PET-OMat) chose its cut, and r²SCAN+rVV10 relaxed it from the crystal's own positions, with its middle held. A reconstruction may have been missed.", "The values leave out spin–orbit coupling."], "caution": "The crystal's structure or ground state is in some doubt; see the notes after the results.", "structure": {"cell": {"a": 3.304, "c": 26.215}, "sites": [["W", "1a", 0, 0, 0], ["Mo", "1b", 0, 0, 0.5], ["Mo", "2h", "1/3", "2/3", 0.2502], ["Se", "2g", 0, 0, 0.187], ["Se", "2g", 0, 0, 0.3135], ["Se", "2h", "1/3", "2/3", 0.0635], ["Se", "2h", "1/3", "2/3", 0.4368]], "relaxed_in": "r²SCAN+rVV10", "starting_structure": "an ordered model of a disordered alloy, made by putting other elements into a structure from the Materials Project or the Crystallography Open Database and relaxing it with the learned potential PET-OMat", "slab": {"atoms": 24, "thickness_A": 52.4, "surface_cell": {"a": 3.3, "b": 3.3, "gamma": 120.0}}}, "values": {"mean_surface_energy_J_per_m2": 0.2, "cleavage_energy_meV_per_A2": 24.8, "ionisation_energy_eV": [5.15, 5.15], "electron_affinity_eV": [4.17, 4.17], "ionisation_energy_hse06_eV": [5.31, 5.31], "electron_affinity_hse06_eV": [3.94, 3.94], "mean_tensile_surface_stress_averaged_over_directions_N_per_m": 0.0, "outer_atoms_move_out_from_slab_middle_A": [{"Se": 0.0}, {"Se": 0.0}]}, "ground_state": {"method": "r²SCAN+rVV10", "program": "dft", "energy_above_hull_meV_per_atom": 0, "magnetic_order": "none"}, "notes_on_the_results": {"notes": ["Another cut of this face gives 0.2 J/m², as the mean of its two sides.", "The remaining notes are on the crystal's structure and ground state.", "At its size, the gap in r²SCAN+rVV10 is typically 20 to 40% too narrow, by our tests, and can be under half the real one."]}, "run_times": {"this_property": ["The learned potential PET-OMat, first guess at the structure, which DFT may not use (12 atoms): 10 s on 4 vCPUs (AMD EPYC).", "The learned potential PET-OMat, screening and relaxations of candidate slabs, 2 runs: 1.9 min (at most 176 atoms, 1 face) and 4.0 min (at most 128 atoms, 14 faces) on 16 vCPUs (AMD EPYC).", "r²SCAN+rVV10 single point, 4 runs (24 atoms, 81 k-points, cell with vacuum): 16 to 19 s each on 16 vCPUs (AMD EPYC), summing to 70 s.", "r²SCAN+rVV10 single point, 5 runs (12 atoms): from 9 s (25 k-points, cell with vacuum) to 20 s (162 k-points) on 4 vCPUs (AMD EPYC), summing to 76 s.", "r²SCAN+rVV10 relaxation in a fixed cell, 4 runs (49 k-points, cell with vacuum): from 6 s (12 atoms, 3 steps) to 15 s (24 atoms, 2 steps) on 16 vCPUs (AMD EPYC), summing to 44 s.", "r²SCAN+rVV10 single point with band energies, 2 runs (24 atoms, 81 k-points, bands at 19 k-points, cell with vacuum): 28 to 29 s each on 16 vCPUs (AMD EPYC).", "r²SCAN+rVV10 single point with band energies, 2 runs (12 atoms, bands at 1 k-point): 13 s (64 k-points) and 19 s (162 k-points) on 4 vCPUs (AMD EPYC).", "HSE06 single point with band energies (12 atoms, 64 k-points, bands at 2 k-points): 43 s on 16 vCPUs (AMD EPYC).", "HSE06 single point, 3 runs (12 atoms): from 29 s (64 k-points) to 42 s (25 k-points, cell with vacuum) on 16 vCPUs (AMD EPYC), summing to 1.9 min.", "Together these used 3.2 vCPU-hours.", "These runs were for 2 cuts of its faces together."]}}